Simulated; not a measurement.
{"formula": "Sc5SeS4", "space_group": "Immm", "property": "surface energy and work function", "of": {"face": "(0 1 0)", "termination": "Sc5SeS4, with Sc5SeS4 at 2.63 Å beneath it as cut"}, "method": {"name": "r²SCAN on a slab", "program": "dft", "known_error": "In our r²SCAN tests, work functions were 0.2 eV too low on average and up to 0.7 (37 faces of 16 crystals), and five elements' mean surface energies within 21% of measurement; compounds' are untested."}, "notes": ["The surface stress is rough: in our test on one face of a metal, it went from 0.8 to 1.9 N/m with the mesh and the thickness.", "The cut breaks 11.6 Sc–S (2.63 to 2.64 Å), 11.6 Sc–Sc (3.65 Å) and 2.9 Sc–Se (2.63 Å) bonds per nm², for the two new faces together.", "The slab is bare and stoichiometric. A learned potential (PET-OMat) chose its cut and starting positions, from which r²SCAN relaxed it. A reconstruction may have been missed, and no other thickness was tried."], "caution": "The crystal's structure or ground state is in some doubt; see the notes after the results.", "values": {"surface_energy_J_per_m2": 0.57, "work_function_eV": 2.79, "tensile_surface_stress_averaged_over_directions_N_per_m": 2.6, "outer_atoms_move_out_from_slab_middle_A": {"Sc": -0.19, "Se": 0.41, "S": 0.15}}, "structure": {"cell": {"a": 3.714, "b": 5.268, "c": 18.603}, "sites": [["Sc", "2a", 0, 0, 0], ["Sc", "4i", 0, 0, 0.1997], ["Sc", "4i", 0, 0, 0.3928], ["Se", "2d", 0.5, 0, 0.5], ["S", "4j", 0.5, 0, 0.1002], ["S", "4j", 0.5, 0, 0.2975]], "relaxed_in": "r²SCAN", "starting_structure": "a calculated one from the Alexandria database", "slab": {"atoms": 40, "thickness_A": 10.5, "surface_cell": {"a": 3.71, "b": 18.6, "gamma": 90.0}}}, "ground_state": {"method": "r²SCAN", "program": "dft", "energy_above_hull_meV_per_atom": 42, "magnetic_order": "none"}, "notes_on_the_results": {"notes": ["The remaining notes are on the crystal's structure and ground state.", "Another structure of this formula, one from Alexandria in space group R-3m, lies 9 meV per atom below the crystal."]}, "run_times": {"this_property": ["The learned potential PET-OMat, first guess at the structure, which DFT may not use (10 atoms): 13 s on 4 vCPUs (Intel Xeon).", "The learned potential PET-OMat, screening and relaxations of candidate slabs, 3 runs (at most 112 atoms): from 45 s (1 face) to 2.4 min (14 faces) on 16 vCPUs, summing to 4.2 min.", "r²SCAN relaxation in a fixed cell, 4 runs (cell with vacuum): from 23 s (40 atoms, 35 k-points, 5 steps) to 89 s (60 atoms, 20 k-points, 5 steps) on 16 vCPUs (AMD EPYC), summing to 3.8 min.", "r²SCAN single point, 8 runs: from 24 s (10 atoms, 1,125 k-points) to 76 s (60 atoms, 48 k-points, cell with vacuum) on 16 vCPUs, summing to 6.5 min.", "Together these used 3.9 vCPU-hours.", "These runs were for 4 cuts of its faces together."]}}